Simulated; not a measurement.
{"formula": "SrPdCu2Ga4", "space_group": "R-3m", "property": "electric field gradients and quadrupole couplings", "method": {"name": "r²SCAN", "program": "dft", "known_error": "In our tests on 74 crystals, 83 quadrupole couplings of various elements lay typically 10% from the measured ones, and within 25% four times in five, though small ones can be far off."}, "caution": "Some of these results are doubtful; see the notes after them.", "values": {"sites": null}, "structure": {"cell": {"a": 4.176, "c": 28.618}, "sites": [["Sr", "3a", 0, 0, 0], ["Pd", "3b", 0, 0, 0.5], ["Cu", "6c", 0, 0, 0.2277], ["Ga", "6c", 0, 0, 0.1278], ["Ga", "6c", 0, 0, 0.4077]], "relaxed_in": "r²SCAN", "starting_structure": "a calculated one from the Alexandria database"}, "ground_state": {"method": "r²SCAN", "program": "dft", "energy_above_hull_meV_per_atom": 100, "magnetic_order": "none"}, "notes_on_the_results": {"notes": ["The gradients are for atoms at rest. Vzz is the tensor's principal value of largest size, in 10²¹ V/m², and η its asymmetry. C_Q is the size of eQVzz/h, for ⁶³Cu, which has spin 3/2 and Q = −220 mb (Stone, IAEA, INDC(NDS)-0833, 2021). A site's number counts its element's sites in the structure's order. None is given as a value, since a gradient at Cu didn't settle.", "The gradient at Cu didn't settle, since its Vzz of about −0.05 changes by 0.05 on a coarser mesh of k-points.", "Vzz at other sites: Sr −0.91, Pd −2.45, Ga1 +5.99, Ga2 −4.28.", "At another element's site that isn't called unsure, a coarser mesh of k-points may change the gradient by up to a quarter, or by 0.04 × 10²¹ V/m² where it is small."]}, "run_times": {"this_property": ["r²SCAN single point with electric field gradients (8 atoms, 3,267 k-points): 16 s on 16 vCPUs (AMD EPYC).", "r²SCAN single point with electric field gradients (8 atoms, 1,350 k-points): 29 s on 4 vCPUs (AMD EPYC).", "Together these used 6.2 vCPU-minutes."]}}